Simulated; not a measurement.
{"formula": "CaMgOS", "space_group": "Pca2_1", "property": "refractive index and optical absorption", "method": {"name": "r²SCAN by independent particles, moved to HSE06's gap, without excitons, local fields, phonons or spin–orbit coupling", "program": "dft", "known_error": "In our tests on 54 crystals with direct gaps over 1.2 eV, it missed the refractive index measured below the gap by 3% on average, while Abbe numbers were about a quarter too high, and absorption near the edge was often only half the measured."}, "notes": ["Coordinates of k are in the reciprocal axes of the conventional cell.", "The remaining notes are on the crystal's structure and ground state.", "The gap in r²SCAN is typically 20 to 30% too narrow, by our tests."], "structure": {"cell": {"a": 5.846, "b": 8.811, "c": 5.599}, "sites": [["Ca", "4a", 0.0004, 0.1668, 0], ["Mg", "4a", 0.1056, 0.5715, 0.0943], ["O", "4a", 0.0899, 0.5799, 0.4477], ["S", "4a", 0.0087, 0.1601, 0.4996]], "relaxed_in": "r²SCAN", "starting_structure": "a calculated one from the Open Quantum Materials Database"}, "values": {"refractive_index_at_long_wavelengths": 1.93, "electronic_permittivity": 3.74, "refractive_index_at_589_nm": 1.99, "refractive_index_at_589_nm_by_polarisation": {"along a": 1.99, "along b": 1.98, "along c": 2.0}, "birefringence_at_long_wavelengths": 0.017, "birefringence_at_589_nm": 0.022, "abbe_number": 25, "onset_of_direct_absorption_at_1_per_μm_eV": 4.55, "onset_above_band_gap_eV": 0.43, "onset_of_direct_absorption_at_10_per_μm_eV": 4.89, "direct_absorption_at_589_nm_per_μm": 0, "efficiency_of_an_ideal_solar_cell_0.5_μm_thick_by_direct_absorption_percent": 0.0}, "ground_state": {"method": "r²SCAN", "program": "dft", "energy_above_hull_meV_per_atom": 128, "magnetic_order": "none"}, "notes_on_the_results": {"notes": ["Every transition is moved up by 0.68 eV, which makes the least direct gap 4.15 eV, as in HSE06. The band gap in HSE06 is 4.12 eV, and without phonons nothing is absorbed between the two.", "The transition across r²SCAN's least direct gap, at the zone-boundary point k = (0, 0.5, 0), is forbidden or nearly so: its Kane energy 2|p|²/m is under 0.01 eV. The first transition at that point whose mean Kane energy is 1 eV or more lies 0.44 eV higher.", "Direct absorption that is under 1 per μm, but can still matter in a thick piece, begins at the least direct gap of 4.15 eV.", "Some polarisation reaches 1 per μm at 4.54 eV, and at 4.86 eV all of them do, a spread of 0.32 eV. By axis, it is first reached at 4.55 eV along a, 4.86 eV along b and 4.54 eV along c.", "Up to 11 eV, the mean ε₂, smoothed by 0.1 eV, has peaks of 5.2 at 6.8 eV and 5.7 at 8.2 eV.", "The onsets share the error of HSE06's gap. In our tests on crystals other than halides to which it gave 4 to 6 eV, HSE06 missed 14 measured band gaps by 0.4 eV on average, nearly always too narrow, and 28 edges of absorption by as much, either way."]}, "run_times": {"this_property": ["HSE06 single point (16 atoms, 24 k-points): 13 s on 16 vCPUs (AMD EPYC).", "r²SCAN single point with independent-particle optics (16 atoms, 72 k-points, 36-point k-mesh for the optics, 142 bands, k·p interpolation between the k-points): 85 s on 4 vCPUs (AMD EPYC).", "r²SCAN single point with independent-particle optics (16 atoms, 72 k-points, 1 k-point for the optics, 48 empty bands): 28 s on 4 vCPUs (AMD EPYC).", "Together these used 11 vCPU-minutes."]}}